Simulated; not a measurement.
{"formula": "MnAu2Zn8", "space_group": "Immm", "property": "electric field gradients and quadrupole couplings", "method": {"name": "r²SCAN", "program": "dft", "known_error": "These runs use the DFT code's usual PAW data, as the ground state did."}, "notes": ["The gradients are for atoms at rest. Vzz is the tensor's principal value of largest size. A coupling is the size of eQVzz/h, for the isotope's tabulated quadrupole moment Q (Stone, IAEA, INDC(NDS)-0833, 2021). A site's number counts its element's sites in the structure's order.", "Spin–orbit coupling is left out, which can move the gradients at and beside Au. In our tests it moved some heavy elements' by next to nothing, and Bi's in Bi₂Se₃ by over half.", "The gradients are those of the magnetic state, whose order, uneven filling of the orbitals or slight distortion can give a site a gradient or an asymmetry that the structure's symmetry forbids. Where it makes a site's atoms differ, the largest is given. An NQR line leaves out the hyperfine field of that order, which would split it.", "The remaining notes are on the crystal's structure and ground state.", "r²SCAN can give a metal moments that are too large, or that the real one lacks, and can choose the wrong order."], "caution": "Some of these results are doubtful; see the notes after them.", "structure": {"cell": {"a": 4.267, "b": 7.128, "c": 10.911}, "sites": [["Mn", "2a", 0, 0, 0], ["Au", "4i", 0, 0, 0.2898], ["Zn", "4h", 0, 0.2052, 0.5], ["Zn", "4j", 0.5, 0, 0.1472], ["Zn", "8l", 0, 0.301, 0.137]], "relaxed_in": "r²SCAN", "starting_structure": "a calculated one from the Alexandria database"}, "values": {"sites": {"Mn": {"Vzz_1e21_V_per_m2": -2.31, "asymmetry": 0.98, "isotope": "55Mn", "quadrupole_coupling_size_MHz": 18.4, "highest_NQR_line_MHz": 4.89}, "Au": {"Vzz_1e21_V_per_m2": 13.3, "asymmetry": 0.06, "Vzz_axis": "along b", "isotope": "197Au", "quadrupole_coupling_size_MHz": 175, "highest_NQR_line_MHz": 87.8}, "Zn1": {"Vzz_1e21_V_per_m2": 1.98, "asymmetry": 0.6, "isotope": "67Zn", "quadrupole_coupling_size_MHz": 5.85, "highest_NQR_line_MHz": 1.65}, "Zn2": {"Vzz_1e21_V_per_m2": 5.48, "asymmetry": 0.34, "isotope": "67Zn", "quadrupole_coupling_size_MHz": 16.2, "highest_NQR_line_MHz": 4.75}, "Zn3": {"Vzz_1e21_V_per_m2": 3.5, "asymmetry": 0.48, "isotope": "67Zn", "quadrupole_coupling_size_MHz": 10.3, "highest_NQR_line_MHz": 2.98}}}, "ground_state": {"method": "r²SCAN", "program": "dft", "energy_above_hull_meV_per_atom": 27, "magnetic_order": "ferromagnetic"}, "notes_on_the_results": {"notes": ["By Löwdin's projections in the DFT code, Au's d orbitals hold 9.76 electrons, and dxy + dx²−y² − (dxz + dyz)/2 − dz² is −0.02, with z along the axis of Vzz. These counts move charge from anions to cations, so they compare only between sites with like neighbours, and to about 0.03 electron. A positive imbalance makes Vzz more positive, but uneven p orbitals, which aren't counted, often outweigh it.", "The gradient at Au is less sure than the known error says. Those of linear gold(I) were 11 to 38% too small, and those of square-planar gold(III) up to 1.9 mm/s off, most of all where the measured one is near zero.", "At Mn, Zn1, Zn2 and Zn3, a coarser mesh of k-points may change the gradient by up to a quarter, or by 0.04 × 10²¹ V/m² where it is small.", "Where the asymmetry is near 1, Vzz's sign and axis say little."]}, "run_times": {"this_property": ["r²SCAN single point with electric field gradients, 3 runs (11 atoms, 1,215 k-points, spin-polarised): 60 s to 2.1 min each on 16 vCPUs (Intel Xeon), summing to 4.8 min.", "r²SCAN search for the lowest filling of the orbitals with electric field gradients (11 atoms, 1,215 k-points, spin-polarised): 2.0 min on 16 vCPUs (Intel Xeon).", "r²SCAN single point with electric field gradients on a coarser k-mesh as a check (11 atoms, 540 k-points, spin-polarised): 80 s on 4 vCPUs (Intel Xeon).", "r²SCAN single point (11 atoms, 576 k-points, spin-polarised): 37 s on 16 vCPUs (AMD EPYC).", "Together these used 2.1 vCPU-hours."]}}